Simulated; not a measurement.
{"material": "CuAl on 4H-SiC(000-1)", "family": "contacts to silicon carbide", "design": {"semiconductor": "4H-SiC", "face": "(000-1)", "contact": "CuAl"}, "name": "CuAl on 4H-SiC(000-1)", "semiconductor": "4H-SiC", "semiconductor_face": "(000-1)", "contact": "CuAl", "contact_structure": "relaxed from COD 9017528", "contact_space_group": "C2/m", "spin": "none, so any magnetic order is left out", "terminating_element": null, "segregated_element": null, "method": "Periodic cells of alternating semiconductor and contact, each with two interfaces and its own orientation of the contact, which takes the strain. The learned potential PET-MAD chose each cell's endings and arrangement. Our DFT code then relaxed all but the semiconductor's middle in r²SCAN (PAW, 480 eV). A barrier joins r²SCAN's Fermi level to the bulk's HSE06 band edges through the electrostatic potential in that middle, with spin–orbit coupling in the valence edge. It is the named face's, and the interface energy is the mean of that face's and the opposite one's. The interface energy is against the bulk semiconductor and the strained contact, whose strain energy is the learned potential's, at the chemical potentials given, which are in the middle of any range that is left free, and against the pure element for any added atoms. That with no reservoir has each cell at the potentials that favour it least, of those that the two crystals allow. A relaxation has settled once its forces are under 0.12 eV/Å and the next step promises under 0.03 eV, or once they are under 0.35 eV/Å and two steps have gained under 0.03 eV.", "check_against_measurements": {"summary": "This method failed its comparison with measurements on such contacts. Against 8 published barriers of cleanly laid or reacted contacts on bare 6H-SiC, it was 0.39 eV off (root mean square), and 0.18 eV too high on average. Seven more, on oxygen-covered 3C-SiC, were 0.71 eV too low. Over all 15, the difference between two contacts was 0.51 eV off, which is worse than the 0.41 eV of predicting none, and had the right sign in only 12 of 23 pairs that differ by 0.2 eV or more. Most compounds, and interface energies, are unchecked. The calculated gaps are 0.11 to 0.14 eV under the measured ones in Hara's thesis (Kyoto University). So these values are this method's, and aren't known to be a real contact's.", "properties": {}}, "notes": ["with one cell, the barrier is that of the arrangement found, and another search could give a different one", "on this polar face the barrier is rough, as the potential's slope in the semiconductor's middle is followed in a straight line to the face", "every interface is clean and at 0 K; the search lets the outer 3 to 4 Å of each crystal mix, which for a reactive metal can take up most or all of the contact, as that may be only 11 Å thick", "the search is short and can miss the lowest arrangement, and the barriers have no image lowering or band bending", "the k-mesh is shifted to leave out the zone's centre, so states at a band's very edge aren't sampled; a negative barrier means that the Fermi level lies in the band, and its size is rough", "VASP supplied the band edges' small steps from the k-mesh to the true extrema, and the spin–orbit shift", "the search could add or remove outer atoms, so the element that meets the contact needn't be the one that usually ends this face"], "electron_barrier_eV": 2.46, "hole_barrier_eV": 0.68, "hse06_band_gap_eV": 3.14, "interface_energy_J_per_m2": 1.97, "interface_energy_with_no_reservoir_J_per_m2": 2.1, "values_are": "means over the cells", "cells_without_a_result": 0, "barrier_standard_error_eV": 0.27, "barrier_standard_error_is": "from the 0.27 eV by which such a contact's cells usually scatter", "chemical_potentials_against_the_elements_eV": {"Si": -0.36, "C": -0.36, "Cu": -0.24, "Al": -0.24}, "cells": [{"contact_face": "(100)", "contact_strains_percent": [2.9, 0.1], "area_angstrom2": 57.4, "formula": "C63Al30Cu26Si63", "electron_barrier_eV": 2.46, "hole_barrier_eV": 0.68, "interface_energy_J_per_m2": 1.97, "rough_electron_barrier_at_the_opposite_face_eV": 1.5, "k_mesh": [4, 4, 1], "largest_force_eV_per_angstrom": 0.078, "relaxation_settled": true, "thickest_mixed_layer_angstrom": 0.0, "contact_atoms": 56, "contact_atoms_over_3.6_angstrom_from_the_semiconductors": 40, "structure_from_the_learned_potential": {"lattice_angstrom": [[6.152, 5.327, 0.0], [-7.689, 2.664, 0.0], [1.487, -1.404, 37.07]], "species": ["Al", "Al", "Al", "Cu", "Al", "Cu", "Cu", "Cu", "Al", "Al", "Cu", "Al", "Cu", "Cu", "Al", "Al", "Al", "Si", "Si", "Si", "Si", "Si", "Si", "Si", "C", "C", "C", "C", "C", "C", "C", "Si", "Si", "Si", "Si", "Si", "Si", "Si", "C", "C", "C", "C", "C", "C", "C", "Si", "Si", "Si", "Si", "Si", "Si", "Si", "C", "C", "C", "C", "C", "C", "C", "Si", "Si", "Si", "Si", "Si", "Si", "Si", "C", "C", "C", "C", "C", "C", "C", "Si", "Si", "Si", "Si", "Si", "Si", "Si", "C", "C", "C", "C", "C", "C", "C", "Si", "Si", "Si", "Si", "Si", "Si", "Si", "C", "C", "C", "C", "C", "C", "C", "Si", "Si", "Si", "Si", "Si", "Si", "Si", "C", "C", "C", "C", "C", "C", "C", "Si", "Si", "Si", "Si", "Si", "Si", "Si", "C", "C", "C", "C", "C", "C", "C", "Si", "Si", "Si", "Si", "Si", "Si", "Si", "C", "C", "C", "C", "C", "C", "C", "Al", "Al", "Al", "Al", "Al", "Cu", "Al", "Cu", "Cu", "Cu", "Cu", "Al", "Al", "Al", "Al", "Cu", "Cu", "Cu", "Cu", "Al", "Al", "Al", "Al", "Cu", "Cu", "Al", "Al", "Cu", "Cu", "Cu", "Cu", "Al", "Al", "Al", "Al", "Cu", "Cu", "Cu", "Cu"], "cartesian_positions_angstrom": [[3.042, 6.354, -15.461], [-0.787, 7.71, -15.444], [-4.029, 4.544, -15.235], [2.246, 4.034, -15.069], [-0.18, 3.266, -15.062], [-1.618, 5.382, -14.946], [-2.457, 2.99, -14.03], [1.486, 1.728, -14.002], [0.666, 5.777, -13.878], [4.54, 4.402, -13.795], [2.947, 5.993, -12.914], [-4.672, 2.716, -12.909], [-0.954, 7.619, -12.898], [-3.636, 4.903, -12.79], [-0.794, 1.657, -12.768], [1.98, 3.702, -12.587], [-1.252, 4.556, -12.523], [-7.653, 2.662, -10.484], [3.055, 5.361, -10.474], [-3.091, 5.305, -10.436], [-4.608, 2.681, -10.429], [-1.478, 2.659, -10.376], [-0.054, 5.29, -10.374], [1.54, 2.719, -10.337], [1.502, 6.213, -9.809], [-1.526, 0.863, -9.8], [-6.146, 3.58, -9.787], [-1.566, 6.225, -9.774], [-3.052, 3.532, -9.77], [3.102, 3.588, -9.754], [0.008, 3.553, -9.673], [1.529, 6.214, -7.896], [-1.536, 0.881, -7.892], [-6.152, 3.56, -7.886], [-1.546, 6.223, -7.879], [-3.068, 3.549, -7.878], [3.086, 3.566, -7.869], [0.0, 3.554, -7.818], [-3.078, 1.769, -7.27], [-0.002, 7.108, -7.267], [-4.611, 4.444, -7.262], [4.617, 4.446, -7.245], [-0.004, 1.768, -7.244], [1.545, 4.448, -7.241], [-1.544, 4.449, -7.24], [-0.002, 1.772, -5.351], [1.542, 4.445, -5.349], [-4.614, 4.441, -5.36], [4.615, 4.443, -5.352], [-3.077, 1.775, -5.363], [-1.542, 4.445, -5.348], [0.0, 7.106, -5.362], [-6.151, 3.552, -4.724], [3.078, 3.552, -4.721], [-3.078, 3.551, -4.724], [-1.537, 6.22, -4.72], [-1.541, 0.889, -4.72], [0.0, 3.553, -4.722], [1.537, 6.219, -4.723], [-6.152, 3.552, -2.832], [3.076, 3.552, -2.832], [-3.076, 3.552, -2.832], [-1.538, 6.215, -2.832], [-1.538, 0.888, -2.832], [0.0, 3.552, -2.832], [1.538, 6.215, -2.832], [-4.614, 2.664, -2.209], [-3.076, 5.327, -2.209], [-1.538, 2.664, -2.209], [0.0, 5.327, -2.209], [0.0, 0.0, -2.209], [1.538, 2.664, -2.209], [3.076, 5.327, -2.209], [-4.614, 2.664, -0.315], [-3.076, 5.327, -0.315], [-1.538, 2.664, -0.315], [0.0, 5.327, -0.315], [0.0, 0.0, -0.315], [1.538, 2.664, -0.315], [3.076, 5.327, -0.315], [-6.152, 3.552, 0.315], [3.076, 3.552, 0.315], [-3.076, 3.552, 0.315], [-1.538, 6.215, 0.315], [-1.538, 0.888, 0.315], [0.0, 3.552, 0.315], [1.538, 6.215, 0.315], [-6.152, 3.552, 2.203], [3.076, 3.552, 2.203], [-3.076, 3.552, 2.203], [-1.538, 6.215, 2.203], [-1.538, 0.888, 2.203], [0.0, 3.552, 2.203], [1.538, 6.215, 2.203], [0.0, 1.776, 2.826], [1.538, 4.44, 2.826], [-4.614, 4.44, 2.826], [4.614, 4.44, 2.826], [-3.076, 1.776, 2.826], [-1.538, 4.44, 2.826], [0.0, 7.103, 2.826], [0.001, 1.776, 4.727], [1.54, 4.44, 4.729], [-4.613, 4.435, 4.727], [4.614, 4.44, 4.725], [-3.077, 1.777, 4.731], [-1.539, 4.438, 4.728], [-0.003, 7.103, 4.728], [-6.152, 3.55, 5.354], [3.08, 3.545, 5.347], [-3.076, 3.552, 5.362], [-1.542, 6.212, 5.352], [-1.536, 0.888, 5.351], [0.001, 3.552, 5.35], [1.533, 6.218, 5.355], [3.083, 3.539, 7.244], [-1.544, 6.208, 7.254], [-0.003, 3.554, 7.25], [-1.533, 0.882, 7.251], [-6.149, 3.548, 7.257], [1.527, 6.223, 7.259], [-3.074, 3.55, 7.271], [3.069, 5.315, 7.824], [1.538, 2.667, 7.848], [-1.532, 7.976, 7.866], [-0.013, 5.328, 7.867], [-1.532, 2.658, 7.866], [-4.614, 2.673, 7.889], [-3.071, 5.324, 7.901], [3.058, 5.303, 9.708], [1.533, 2.682, 9.753], [-1.53, 7.971, 9.783], [-1.518, 2.655, 9.785], [-0.019, 5.322, 9.792], [-4.614, 2.688, 9.827], [-3.064, 5.316, 9.847], [-1.556, 0.852, 10.283], [1.537, 6.218, 10.293], [-6.178, 3.578, 10.374], [0.011, 3.558, 10.386], [3.08, 3.543, 10.382], [-3.047, 3.527, 10.424], [-1.534, 6.224, 10.471], [4.358, 5.769, 12.158], [1.509, 6.021, 12.226], [1.154, 1.431, 12.269], [-2.644, 3.378, 12.41], [2.764, 3.618, 12.413], [0.1, 3.813, 12.443], [-1.489, 5.917, 12.557], [-4.817, 2.849, 13.507], [-0.845, 1.887, 13.624], [4.448, 4.472, 14.209], [0.459, 5.972, 14.361], [-3.146, 1.35, 14.548], [-7.062, 2.733, 14.587], [-4.035, 4.873, 14.682], [-0.176, 3.723, 14.989], [-1.697, 5.703, 15.641], [2.225, 4.361, 15.574], [-4.831, 2.801, 15.911], [-0.99, 1.474, 15.938], [1.495, 2.246, 16.687], [-2.427, 3.587, 16.673], [0.51, 5.746, 16.967], [4.351, 4.415, 16.945], [-7.068, 2.541, 17.18], [-3.219, 1.216, 17.188], [-4.774, 2.963, 18.242], [-0.904, 1.639, 18.247], [-1.686, 5.645, 18.222], [2.162, 4.308, 18.203], [-2.466, 3.391, 19.265], [1.386, 2.077, 19.318], [-3.881, 5.515, 19.378], [-0.042, 4.186, 19.406], [2.866, 6.354, 19.761], [-0.973, 7.683, 19.759], [-4.724, 3.137, 20.59], [-0.845, 1.772, 20.588], [-1.712, 5.553, 20.764], [2.115, 4.232, 20.741]]}, "structure_relaxed_in_r2scan": {"lattice_angstrom": [[6.152, 5.327, 0.0], [-7.689, 2.664, 0.0], [1.472, -1.464, 37.057]], "species": ["Al", "Al", "Al", "Cu", "Al", "Cu", "Cu", "Cu", "Al", "Al", "Cu", "Al", "Cu", "Cu", "Al", "Al", "Al", "Si", "Si", "Si", "Si", "Si", "Si", "Si", "C", "C", "C", "C", "C", "C", "C", "Si", "Si", "Si", "Si", "Si", "Si", "Si", "C", "C", "C", "C", "C", "C", "C", "Si", "Si", "Si", "Si", "Si", "Si", "Si", "C", "C", "C", "C", "C", "C", "C", "Si", "Si", "Si", "Si", "Si", "Si", "Si", "C", "C", "C", "C", "C", "C", "C", "Si", "Si", "Si", "Si", "Si", "Si", "Si", "C", "C", "C", "C", "C", "C", "C", "Si", "Si", "Si", "Si", "Si", "Si", "Si", "C", "C", "C", "C", "C", "C", "C", "Si", "Si", "Si", "Si", "Si", "Si", "Si", "C", "C", "C", "C", "C", "C", "C", "Si", "Si", "Si", "Si", "Si", "Si", "Si", "C", "C", "C", "C", "C", "C", "C", "Si", "Si", "Si", "Si", "Si", "Si", "Si", "C", "C", "C", "C", "C", "C", "C", "Al", "Al", "Al", "Al", "Al", "Cu", "Al", "Cu", "Cu", "Cu", "Cu", "Al", "Al", "Al", "Al", "Cu", "Cu", "Cu", "Cu", "Al", "Al", "Al", "Al", "Cu", "Cu", "Al", "Al", "Cu", "Cu", "Cu", "Cu", "Al", "Al", "Al", "Al", "Cu", "Cu", "Cu", "Cu"], "cartesian_positions_angstrom": [[3.037, 6.377, -15.46], [-0.807, 7.735, -15.439], [-4.031, 4.573, -15.251], [2.25, 4.045, -15.059], [-0.178, 3.286, -15.022], [-1.624, 5.392, -14.918], [-2.482, 3.0, -14.03], [1.487, 1.723, -13.99], [0.665, 5.8, -13.875], [4.528, 4.444, -13.802], [2.942, 6.011, -12.889], [-4.666, 2.741, -12.886], [-0.967, 7.627, -12.872], [-3.625, 4.94, -12.793], [-0.801, 1.676, -12.756], [1.947, 3.724, -12.581], [-1.248, 4.546, -12.513], [-7.657, 2.647, -10.474], [3.056, 5.345, -10.457], [-3.086, 5.302, -10.435], [-4.611, 2.669, -10.406], [-1.469, 2.647, -10.379], [-0.054, 5.275, -10.357], [1.537, 2.71, -10.341], [1.501, 6.202, -9.811], [-1.529, 0.854, -9.799], [-6.148, 3.573, -9.797], [-1.563, 6.217, -9.77], [-3.048, 3.524, -9.787], [3.104, 3.573, -9.759], [0.012, 3.54, -9.667], [1.527, 6.207, -7.89], [-1.536, 0.872, -7.886], [-6.154, 3.557, -7.887], [-1.548, 6.218, -7.871], [-3.064, 3.543, -7.882], [3.09, 3.56, -7.866], [0.004, 3.547, -7.815], [-3.077, 1.766, -7.275], [-0.002, 7.105, -7.269], [-4.608, 4.438, -7.269], [4.618, 4.44, -7.239], [-0.004, 1.763, -7.245], [1.548, 4.441, -7.241], [-1.541, 4.443, -7.241], [-0.001, 1.769, -5.348], [1.543, 4.443, -5.346], [-4.613, 4.438, -5.359], [4.616, 4.44, -5.346], [-3.076, 1.773, -5.362], [-1.541, 4.441, -5.347], [0.001, 7.103, -5.359], [-6.15, 3.55, -4.729], [3.078, 3.549, -4.726], [-3.077, 3.548, -4.73], [-1.535, 6.216, -4.725], [-1.54, 0.888, -4.725], [0.001, 3.55, -4.728], [1.538, 6.218, -4.728], [-6.152, 3.552, -2.832], [3.076, 3.552, -2.832], [-3.076, 3.552, -2.832], [-1.538, 6.215, -2.832], [-1.538, 0.888, -2.832], [0.0, 3.552, -2.832], [1.538, 6.215, -2.832], [-4.614, 2.664, -2.209], [-3.076, 5.327, -2.209], [-1.538, 2.664, -2.209], [0.0, 5.327, -2.209], [0.0, 0.0, -2.209], [1.538, 2.664, -2.209], [3.076, 5.327, -2.209], [-4.614, 2.664, -0.315], [-3.076, 5.327, -0.315], [-1.538, 2.664, -0.315], [0.0, 5.327, -0.315], [0.0, 0.0, -0.315], [1.538, 2.664, -0.315], [3.076, 5.327, -0.315], [-6.152, 3.552, 0.315], [3.076, 3.552, 0.315], [-3.076, 3.552, 0.315], [-1.538, 6.215, 0.315], [-1.538, 0.888, 0.315], [0.0, 3.552, 0.315], [1.538, 6.215, 0.315], [-6.152, 3.552, 2.203], [3.076, 3.552, 2.203], [-3.076, 3.552, 2.203], [-1.538, 6.215, 2.203], [-1.538, 0.888, 2.203], [0.0, 3.552, 2.203], [1.538, 6.215, 2.203], [0.0, 1.776, 2.826], [1.538, 4.44, 2.826], [-4.614, 4.44, 2.826], [4.614, 4.44, 2.826], [-3.076, 1.776, 2.826], [-1.538, 4.44, 2.826], [0.0, 7.103, 2.826], [0.002, 1.778, 4.724], [1.539, 4.441, 4.726], [-4.612, 4.438, 4.724], [4.615, 4.44, 4.722], [-3.075, 1.779, 4.728], [-1.539, 4.44, 4.724], [-0.002, 7.104, 4.724], [-6.151, 3.552, 5.353], [3.08, 3.548, 5.348], [-3.075, 3.555, 5.361], [-1.541, 6.215, 5.353], [-1.535, 0.889, 5.351], [0.0, 3.554, 5.351], [1.535, 6.22, 5.353], [3.083, 3.544, 7.238], [-1.542, 6.213, 7.246], [-0.001, 3.559, 7.242], [-1.533, 0.885, 7.243], [-6.146, 3.552, 7.247], [1.528, 6.228, 7.247], [-3.073, 3.557, 7.261], [3.067, 5.32, 7.825], [1.54, 2.671, 7.85], [-1.53, 7.982, 7.862], [-0.011, 5.334, 7.866], [-1.531, 2.662, 7.863], [-4.61, 2.678, 7.888], [-3.07, 5.33, 7.902], [3.059, 5.311, 9.698], [1.537, 2.688, 9.745], [-1.527, 7.978, 9.764], [-1.523, 2.666, 9.767], [-0.016, 5.33, 9.776], [-4.61, 2.694, 9.812], [-3.059, 5.324, 9.835], [-1.555, 0.862, 10.275], [1.541, 6.225, 10.305], [-6.173, 3.585, 10.374], [0.012, 3.569, 10.365], [3.081, 3.554, 10.394], [-3.047, 3.534, 10.426], [-1.527, 6.235, 10.477], [4.414, 5.746, 12.128], [1.453, 6.021, 12.221], [1.139, 1.416, 12.251], [-2.619, 3.38, 12.379], [2.742, 3.604, 12.398], [0.078, 3.789, 12.418], [-1.478, 5.909, 12.541], [-4.798, 2.89, 13.514], [-0.834, 1.876, 13.626], [4.442, 4.498, 14.192], [0.488, 5.996, 14.388], [-3.146, 1.345, 14.52], [-7.059, 2.722, 14.568], [-4.025, 4.9, 14.687], [-0.166, 3.736, 14.939], [-1.688, 5.716, 15.634], [2.234, 4.361, 15.603], [-4.824, 2.801, 15.906], [-1.01, 1.474, 15.925], [1.478, 2.214, 16.657], [-2.434, 3.586, 16.649], [0.502, 5.735, 16.966], [4.345, 4.399, 16.955], [-7.086, 2.491, 17.163], [-3.227, 1.195, 17.221], [-4.794, 2.968, 18.234], [-0.896, 1.614, 18.244], [-1.692, 5.642, 18.222], [2.152, 4.287, 18.192], [-2.469, 3.4, 19.242], [1.386, 2.097, 19.326], [-3.891, 5.501, 19.38], [-0.047, 4.19, 19.411], [2.864, 6.359, 19.793], [-0.959, 7.679, 19.756], [-4.74, 3.116, 20.59], [-0.839, 1.743, 20.589], [-1.724, 5.543, 20.756], [2.089, 4.218, 20.73]]}}], "notes_on_the_results": {"notes": ["the search could add or remove atoms at the chemical potentials given, as if from a reservoir, and the interface energy includes what that gained; had the two crystals been their only source, with pure elements left over, the same cells would give 2.10 J/m², or less if those elements reacted in turn"]}, "run_times": ["structure search with the learned potential PET-MAD (182 atoms): 775 s on 16 vCPUs (AMD EPYC).", "r²SCAN relaxation in our DFT code (182 atoms): 148 s on 16 vCPUs (Intel Xeon).", "r²SCAN single point in our DFT code (182 atoms): 644 s on 16 vCPUs (AMD EPYC)."]}